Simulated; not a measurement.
{"title": "A matched pair for the selective deposition of Mo: Mo(NtBu)₂(NMe₂)₂, with AcOH as the inhibitor, on Mo(110) and on Si₃N₄", "precursor": "Mo(NtBu)₂(NMe₂)₂ [bis(tert-butylimido)bis(dimethylamido)molybdenum]", "inhibitor": "AcOH [acetic acid]", "co-reactant": "H₂ [hydrogen]", "series": ["Selective deposition: each precursor, after AcOH [acetic acid], on two surfaces. The first is bare Mo(110), and the second is amorphous Si₃N₄ with 4.3 NH₂ and 4.3 NH per nm²", "Selective deposition: Mo(NtBu)₂(NMe₂)₂ [bis(tert-butylimido)bis(dimethylamido)molybdenum], after each inhibitor, on two surfaces. The first is bare Mo(110), and the second is amorphous Si₃N₄ with 4.3 NH₂ and 4.3 NH per nm²"], "method": "Plane-wave PAW DFT, on periodic slabs. Learned potentials quenched any glass and proposed the poses and paths, and r²SCAN+rVV10 refined the lowest, so it gives the structures, bond lengths and charges. The other functionals' energies are single points on those structures, with hybrids only where the slab has a gap. A lower pose or path may exist, and only a few sorts of first reaction were searched. On a layer those were up to three sorts at what is left of the surface, and one attack on the inhibitor.", "known_errors": "Such calculations failed our test of whether they predict a measured selectivity. A kinetic rule, which we fixed beforehand, turned their energies into a call of growth on one surface, on the other, or with no selectivity. It was right for 22 of 50 published cases (44%), where always saying “no selectivity” is right for 25. Of the 25 selective cases it got 6 and had 3 backwards, and it called 9 of the other 25 selective. Where all the functionals agreed it was right for 19 of 38. On 24 further cases it got 11, as does that same guess. This tests the slabs, the energies and that rule together, and says nothing of any one energy's accuracy. The simpler comparisons of rates that are given here weren't tested themselves, and neither they nor the methods' agreement should be read as a forecast of whether or where a film grows. Each surface is one small, ideal patch, which is taken to stay as it is. A rate is that of the most reactive site that was found, however scarce, so a face with few such sites can seem as reactive as one with many. Steps, grain boundaries, dirt, later reactions, the precursor's decomposition in the gas and the growth of nuclei are left out, so a ratio of first steps' rates isn't a film's selectivity. This method's transition states missed our check against measurements: r²SCAN+rVV10 put 18 of 19, mostly of small molecules on silicon and metals, lower against the gas than experiments do, and was off by 0.38 eV on average (76% of their mean size, or 3.7 decades in a rate at 250 °C), and rev-vdW-DF2 by 0.30 eV (59%). A second check judged r²SCAN+rVV10's mean errors by pass marks that we fixed beforehand. Its measurements are mostly of small molecules, and its desorptions mostly of weakly bound ones, near 200 K. The 55 free-energy barriers to desorption from metals were 22% off, mostly too high, which passes, but is no better than guessing one value for all (rev-vdW-DF2 was 30% off, mostly too low, and misses). Without Au and Ag r²SCAN+rVV10's error is 32%, which would miss. The 31 on bare oxides and graphite were 18% off, which passes (rev-vdW-DF2 was 29% off, and misses). The 20 prefactors of desorption were 1.5 decades off, mostly too high, which only just passes, but is no better than guessing one value for all. The 16 free-energy barriers to a first reaction on metals were 26% off, mostly too low, which misses (rev-vdW-DF2 was 26% off, mostly too low, and misses). The 14 free-energy barriers to a layer's decomposition on metals were 51% off, mostly too high, which misses, and is no better than guessing one value for all (rev-vdW-DF2 was 50% off, and misses). The worst was four times too high, in a perfect layer that left its fragments no free site, and 3 more layers gave no value. The 10 chances that a precursor reacts at a collision were 4.2 decades off, too high in 8, which misses, and is no better than guessing one value for all (rev-vdW-DF2 was 4.0 decades off, too high in 8, and misses). About half of those references are our estimates from the dose that saturates a face, whereas the calculation is for its best site. The 12 chances that H₂ or CH₄ reacts at a collision with a metal were 1.6 decades off, too high in 12, which passes (rev-vdW-DF2 was 1.0 decades off, too high in 10, and passes). The 43 full layers' densities were 27% off, which misses. On metals the outcome was right for 42 of 43 molecules that react on heating, and 18 of 27 that leave whole, which misses. Another 5 of its slowest cases hadn't ended. No rate was checked for a precursor of Mo, Ru or Hf, on a native oxide, or for any precursor on a layer. The Si₃N₄ slab isn't in its lowest form. The values here count from the slab as it was prepared, unless they say otherwise.", "definitions": "Energies are electronic ones, in eV, with no zero-point term. A binding energy, a top and a reaction energy count from the surface and the molecule apart, and are negative where they lie lower. A reaction's top is its highest saddle, or what stands in for one, and its products may lie higher still. Its barrier is that top above the whole molecule's bound state, as it's given. No barrier was searched between that state and the gas or a path's start, so the desorption barrier is taken as the binding's size. A reaction's values are those of the site where its path was followed, and its product may lie lower at another. A table of the fastest reaction's rates takes each method's own fastest at each temperature. But on a layer each reaction's way in from the gas was followed too, and gives the top where it's the harder step. A layer's loss counts from the intact layer, with any co-reactant apart. It's that of one of the better-held molecules, so a weaker one may go sooner, and the last ones later. A method that has no value for it is given r²SCAN+rVV10's in the fates. Those and the uptakes are a freshly dosed layer's, before any co-reactant. A star marks what is bound to the surface, and ·H a molecule or ligand that has taken up a hydrogen.", "rates": {"about": "Rates are by transition-state theory, from each named method's energies on r²SCAN+rVV10's structures, with a value for each temperature. The spread is the range of the methods' logarithms. rev-vdW-DF2 and optB88-vdW are close kin, so their agreement shows little. Gases are ideal, with their translation, rigid rotation, symmetry number and spin. Calculated vibrations are r²SCAN+rVV10's harmonic ones, of the whole molecule and of the surface's light atoms that it engages. A small imaginary one counts as real, and any under 50 cm⁻¹ is raised to that. Estimated vibrations come from a rule of ours, which turns a gas's rigid motions into soft vibrations and is fitted to calculated ones, so their prefactors are only typical ones. On 919 calculated states, most of them outside that fit, it misses the free energy's thermal part by 12% on average (about 13-fold in a rate at 280 °C), and by far more with bulky ligands, so it's shifted to match a like calculated state where there is one. For a bulky precursor that is bonded or reacting on an insulator's layer, that shift instead comes from fits of ours to how tightly its structure is held, made on about 4,000 calculated states. With each face left out in turn, they miss those states' thermal part by 5% on average (about threefold in a rate at 250 °C). They're less sure in the most crowded states, and at a top that is no saddle. On a conductor's layer the same fits are used, and are less sure, since they were made on insulators. They're corrected there by half of their mean miss on the clean face, for that precursor or else for others. Every site is taken to cover 0.2 nm², to match the calculated one, to ignore its neighbours and to trap each molecule that strikes it while it's empty. Desorption follows from that by detailed balance. “At once” marks a constant over kT/h, about 10¹³ s⁻¹, where this theory fails and no spread is given. A reaction's rate is how fast an unreacted site is converted for good, if that were its only reaction. A product can fall back until its by-product leaves, or until a further step uses it up, which is assumed to take a second. Only the time that a site spends unreacted is counted, so a rate can exceed that step's. A layer's group that leaves as a molecule counts as lost only once it's in the gas. An H atom that splits off an arriving molecule on a metal is assumed not to return. The rate includes the wait for a molecule, so it can't exceed the collisions, and methods that all reach that limit may still differ on the barrier. Tunnelling, other conformers and a weakly bound molecule's free gliding are left out, so the spread isn't the whole error. These are single steps on an ideal face, and not rates of growth.", "celsius": [150, 250, 350], "pressures_Pa": {"precursor": 10, "inhibitor": 100, "co-reactant": 100}}, "surfaces": {"Mo(110)": {"is": "bare Mo(110)", "work_function_eV": {"r²SCAN+rVV10": 4.75}}, "Si₃N₄": {"is": "amorphous Si₃N₄ with 4.3 NH₂ and 4.3 NH per nm²", "note": "This is one patch of 1.2 nm² of one glass, whose sites differ from each other and from other patches'. Its top has tetrahedra that share an edge, which may be unusually reactive.", "slab's_band_edges_from_the_vacuum_eV": {"r²SCAN+rVV10": {"highest_filled": -4.53, "lowest_empty": -0.76}, "HSE06-D3(BJ)": {"highest_filled": -5.15, "lowest_empty": -0.75}}}}, "precursor_on_the_clean_surfaces": {"Mo(110)": {"whole_molecule": {"held_by": "4 bonds between its N and the face's Mo and 4 bonds between its Mo and the face's Mo", "shortest_distances_Å": {"its N to the face's Mo": 1.97, "its Mo to the face's Mo": 2.65}, "its_most_stretched_bond": "Mo–N, by 18%", "bader_charge_of_the_bound_molecule_e": -1.7, "binding_energy_eV": {"r²SCAN+rVV10": -5.3, "rev-vdW-DF2": -4.66, "optB88-vdW": -4.65, "spread": "0.65 eV (12%)"}, "vibrations": "calculated", "desorption": {"log10_prefactor_per_second_at_250_C": 24.0, "log10_rate_constant_per_second": {"r²SCAN+rVV10": [-39.7, -27.5, -19.2], "rev-vdW-DF2": [-32.1, -21.3, -14.1], "optB88-vdW": [-31.9, -21.2, -14.0], "spread": [7.8, 6.3, 5.2]}}}, "fastest_reaction_by_r²SCAN+rVV10_at_250_C": {"equation": "Mo(NtBu)₂(NMe₂)₂ → Mo(NtBu)(NMe₂)₂* + NtBu*", "sort": "scission of its Mo–NtBu bond", "lengths_at_its_top_Å": {"Mo–N, parting": 3.67}, "bader_charge_of_the_gas's_atoms_at_its_end_e": -1.91, "reaction_energy_eV": {"r²SCAN+rVV10": -6.19, "rev-vdW-DF2": -5.48, "optB88-vdW": -5.5, "spread": "0.71 eV (11%)"}, "vibrations": "calculated", "log10_prefactor_per_second_at_250_C": 13.8}, "other_reactions": [{"equation": "Mo(NtBu)₂(NMe₂)₂ → Mo(NtBu)₂(NMe₂)* + NMe₂*", "doubts": ["Some of these results are doubtful; see the notes after them."], "r²SCAN+rVV10": {"reaction_energy_eV": -5.79}, "notes_on_the_results": {"doubts": ["Its reaction energy is that of a lower form of the product, to which no way was calculated."]}}, {"equation": "Mo(NtBu)₂(NMe₂)₂ → C₁₂H₂₉MoN₄* + H*, by C–H scission", "doubts": ["Some of these results are doubtful; see the notes after them."], "r²SCAN+rVV10": {"reaction_energy_eV": -6.25}, "notes_on_the_results": {"doubts": ["Another proposed path, which might be lower, came to nothing in DFT.", "Its reaction energy is that of a lower form of the product, to which no way was calculated."]}}]}, "Si₃N₄": {"cell": "2.33 nm², 210 atoms before the gas, 1×1 k-points and 510 eV", "whole_molecule": {"held_by": "no bond or hydrogen bond, going by distances", "shortest_distances_Å": {"its Mo to the face's H": 3.03}, "bader_charge_of_the_bound_molecule_e": -0.01, "binding_energy_eV": {"r²SCAN+rVV10": -1.11, "rev-vdW-DF2": -0.93, "optB88-vdW": -1.3, "HSE06-D3(BJ)": -1.22, "ωB97M-V": -1.21, "spread": "0.37 eV (33%)"}, "vibrations": "calculated", "desorption": {"log10_prefactor_per_second_at_250_C": 19.0, "log10_rate_constant_per_second": {"r²SCAN+rVV10": [7.0, 9.3, 10.9], "rev-vdW-DF2": [9.2, 11.1, 12.3], "optB88-vdW": [4.8, 7.5, 9.3], "HSE06-D3(BJ)": [5.7, 8.3, 10.0], "ωB97M-V": [5.8, 8.4, 10.0], "spread": [4.4, 3.6, 3.0]}}}, "fastest_reaction_by_r²SCAN+rVV10_at_250_C": {"equation": "N–H* + Mo(NtBu)₂(NMe₂)₂ → N–Mo(NtBu)₂(NMe₂)* + HNMe₂", "sort": "exchange of its NMe₂ with the face's N–H", "lengths_at_its_top_Å": {"N–H, parting": 1.27, "H–N, forming": 1.35, "Mo–N, forming": 2.37}, "reaction_energy_with_the_by_product_in_the_gas_eV": {"r²SCAN+rVV10": -0.75, "rev-vdW-DF2": -0.62, "optB88-vdW": -0.9, "HSE06-D3(BJ)": -1.0, "ωB97M-V": -0.89, "spread": "0.38 eV (51%)"}, "desorption_barrier_of_the_by_product_eV": "The products lie under 0.1 eV higher apart than where the path ended, which may be a strained state.", "vibrations": "calculated", "log10_prefactor_per_second_at_250_C": 10.0}, "other_reactions": [{"equation": "Mo(NtBu)₂(NMe₂)₂ → MoC₁₂H₃₀N₄*, with new covalent bonds, with further changes of bonds", "doubts": ["Some of these results are doubtful; see the notes after them."], "r²SCAN+rVV10": {"reaction_energy_eV": -1.83}, "notes_on_the_results": {"doubts": ["Bonds other than its own changed too, and the energies include that.", "Its reaction energy is that of a lower form of the product, to which no way was calculated."]}}, {"equation": "N–H* + Mo(NtBu)₂(NMe₂)₂ → N–Mo(NtBu)(NHtBu)(NMe₂)₂*", "r²SCAN+rVV10": {"reaction_energy_eV": -0.72}, "notes_on_the_results": {"doubts": ["At 250 °C its product mostly falls back.", "A path with a saddle 0.32 eV lower was passed over, for its poorer product or its other stages."]}}]}}, "inhibitor_on_the_clean_surfaces": {"Mo(110)": {"cell": "1.12 nm², 64 atoms before the gas, 3×3 k-points and 540 eV", "doubts": ["Some of these results are doubtful; see the notes after them."], "whole_molecule": {"held_by": "1 bond between its C and the face's Mo and 4 bonds between its O and the face's Mo", "shortest_distances_Å": {"its C to the face's Mo": 2.16, "its O to the face's Mo": 2.13}, "its_most_stretched_bond": "C–O, by 20%", "bader_charge_of_the_bound_molecule_e": -1.01, "binding_energy_eV": {"r²SCAN+rVV10": -1.94, "rev-vdW-DF2": -1.69, "optB88-vdW": -1.72, "spread": "0.25 eV (13%)"}, "vibrations": "calculated", "desorption": {"log10_prefactor_per_second_at_250_C": 18.7, "log10_rate_constant_per_second": {"r²SCAN+rVV10": [-4.0, 0.3, 3.3], "rev-vdW-DF2": [-1.0, 2.8, 5.3], "optB88-vdW": [-1.4, 2.5, 5.1], "spread": [3.0, 2.5, 2.0]}}}, "fastest_reaction_by_r²SCAN+rVV10_at_250_C": {"equation": "AcOH → C₂H₃O* + O* + H*, in which further bonds part too", "sort": "scission of its O–H bond", "lengths_at_its_top_Å": {"O–H, parting": 1.26}, "bader_charge_of_the_gas's_atoms_at_its_end_e": -2.68, "vibrations": "calculated", "log10_prefactor_per_second_at_250_C": 13.1, "notes_on_the_results": {"doubts": ["Bonds other than its own changed too, and the energies include that."]}}, "other_reactions": [{"equation": "AcOH → C₂H₃O₂* + H*, by C–H scission", "doubts": ["Some of these results are doubtful; see the notes after them."], "notes_on_the_results": {"doubts": ["Its reaction energy is that of a lower form of the product, to which no way was calculated."]}}], "notes_on_the_results": {"doubts": ["The bound molecule has a bond far longer than in the gas (C–O, by 20%), so it's only loosely called whole."]}}, "Si₃N₄": {"cell": "1.16 nm², 105 atoms before the gas, 1×1 k-points and 540 eV", "whole_molecule": {"held_by": "1 hydrogen bond between its H and the face's N and 2 hydrogen bonds between its O and the face's H", "shortest_distances_Å": {"its H to the face's N": 1.56, "its O to the face's H": 1.89}, "its_most_stretched_bond": "O–H, by 8%", "bader_charge_of_the_bound_molecule_e": -0.1, "binding_energy_eV": {"r²SCAN+rVV10": -1.02, "rev-vdW-DF2": -0.93, "optB88-vdW": -1.04, "HSE06-D3(BJ)": -1.05, "ωB97M-V": -0.95, "spread": "0.12 eV (12%)"}, "vibrations": "calculated", "desorption": {"log10_prefactor_per_second_at_250_C": 18.2, "log10_rate_constant_per_second": {"r²SCAN+rVV10": [6.9, 9.0, 10.5], "rev-vdW-DF2": [7.9, 9.9, 11.2], "optB88-vdW": [6.6, 8.9, 10.3], "HSE06-D3(BJ)": [6.5, 8.8, 10.3], "ωB97M-V": [7.8, 9.8, 11.1], "spread": [1.4, 1.1, 0.9]}}}, "fastest_reaction_by_r²SCAN+rVV10_at_250_C": {"equation": "NH₂* + AcOH → OAc* + NH₃", "doubts": ["Some of these results are doubtful; see the notes after them."], "sort": "condensation of its O–H with the face's N–H group", "lengths_at_its_top_Å": {"O–H, parting": 1.55, "H–N, forming": 1.07, "Si–O, forming": 2.17}, "reaction_energy_with_the_by_product_in_the_gas_eV": {"r²SCAN+rVV10": -0.68, "rev-vdW-DF2": -0.58, "optB88-vdW": -0.68, "HSE06-D3(BJ)": -0.63, "ωB97M-V": -0.69, "spread": "0.11 eV (16%)"}, "desorption_barrier_of_the_by_product_eV": {"r²SCAN+rVV10": 0.33, "rev-vdW-DF2": 0.28, "optB88-vdW": 0.34, "HSE06-D3(BJ)": 0.29, "ωB97M-V": 0.34, "spread": "0.06 eV (18%)"}, "vibrations": "calculated and estimated", "log10_prefactor_per_second_at_250_C": 13.3, "notes_on_the_results": {"doubts": ["Its top has no imaginary vibration among the atoms that were moved, so it's very flat, or needs more of the face to move."]}}, "other_reactions": [{"equation": "AcOH → OAc* + H*, by O–H scission, opening one of the face's Si–N bonds", "notes_on_the_results": {"doubts": ["At 250 °C its product mostly falls back."]}}]}}, "inhibitor_layers": {"Mo(110)": {"form": "a layer of C₂H₃O and O from AcOH, held by C–Mo and O–Mo bonds (AcOH → C₂H₃O* + O* + ½ H₂)", "doubts": ["Some of these results are doubtful; see the notes after them."], "molecules_in_the_cell": 6, "molecules_per_nm2": 3.9, "height_Å": 3.7, "bonds_to_the_face_of_its_largest_fragment": {"C–Mo": {"for_each_molecule": 2.8, "mean_Å": 2.27}, "O–Mo": {"for_each_molecule": 2.7, "mean_Å": 2.21}}, "share_of_the_face_hidden_from_above": 0.85, "widest_opening_from_above_Å": 1.7, "widest_opening_with_one_missing_Å": 2.7, "energy_of_adding_the_first_eV": {"r²SCAN+rVV10": -3.98, "rev-vdW-DF2": -3.7, "optB88-vdW": -3.73, "spread": "0.28 eV (7%)"}, "loss_by_heat": {"equation": "C₂H₃O* → CH₃* + CO*", "doubts": ["An acid's layer on a metal may also decompose by C–O or C–H scission, which wasn't searched, and so may go far sooner than this.", "Some of these results are doubtful; see the notes after them."], "vibrations": "calculated and estimated", "notes_on_the_results": {"doubts": ["By r²SCAN+rVV10 at 250 °C its product mostly falls back, so its rate of crossing is an upper limit on its decomposing by this path.", "In C₂H₃O* → CH₃* + CO* nothing was followed to the gas. Its products lie where the path ended, which may be far above their lowest places. So the molecule may decompose nearly as fast as it crosses that top."]}}, "loss_by_H₂": {"equation": "C₂H₃O* + H₂ → C₂H₄O + H*", "doubts": ["Some of these results are doubtful; see the notes after them."], "note": "In r²SCAN+rVV10 its top is crossed far faster than this, and the rate is set by the escape of what leaves.", "vibrations": "calculated", "notes_on_the_results": {"doubts": ["The layer is crowded, in that its weakest molecule gains 1.1 eV less than a lone one in r²SCAN+rVV10. Any one molecule's loss can relieve that, so a fast loss may only thin the layer."]}}, "notes_on_the_results": {"doubts": ["A lone molecule's first product reacted further as DFT relaxed it, and the layer is of what it became. In a crowded layer that might not happen."]}}, "Si₃N₄": {"form": "a layer of C₂H₃O₂ from AcOH, held by O–Si bonds, in place of some of the face's NH₂ (AcOH + NH₂* → C₂H₃O₂* + NH₃)", "molecules_in_the_cell": 5, "molecules_per_nm2": 4.3, "height_Å": 2.9, "bonds_to_the_face": {"O–Si": {"for_each_molecule": 1.0, "mean_Å": 1.67}}, "hydrogen_bonds": {"the face's N–H to its O": {"for_each_molecule": 0.6, "mean_Å": 2.16}}, "share_of_the_face_hidden_from_above": 0.73, "widest_opening_from_above_Å": 3.4, "widest_opening_with_one_missing_Å": 3.4, "face's_protons_left_in_the_cell": {"N–H": 5}, "energy_of_adding_the_first_eV": {"r²SCAN+rVV10": -0.74, "rev-vdW-DF2": -0.68, "optB88-vdW": -0.79, "HSE06-D3(BJ)": -0.7, "ωB97M-V": -0.77, "spread": "0.11 eV (15%)"}, "loss_by_heat": {"equation": "C₂H₃O₂* + H* → AcOH", "doubts": ["Some of these results are doubtful; see the notes after them."], "note": "In r²SCAN+rVV10 its top is crossed far faster than this, and the rate is set by the escape of what leaves.", "reaction_energy_with_the_by_product_adsorbed_eV": {"r²SCAN+rVV10": 1.95, "rev-vdW-DF2": 1.85, "optB88-vdW": 1.94, "HSE06-D3(BJ)": 1.97, "ωB97M-V": 2.05, "spread": "0.20 eV (10%)"}, "reaction_energy_with_the_by_product_in_the_gas_eV": {"r²SCAN+rVV10": 4.13, "rev-vdW-DF2": 3.84, "optB88-vdW": 4.05, "HSE06-D3(BJ)": 4.16, "ωB97M-V": 4.24, "spread": "0.40 eV (10%)"}, "vibrations": "calculated", "notes_on_the_results": {"doubts": ["One of its bonds parts where no saddle was located, so its saddle is that of another stage.", "Its saddle is very loose, or another motion's.", "The layer is crowded, in that its weakest molecule gains 0.3 eV less than a lone one in r²SCAN+rVV10. Any one molecule's loss can relieve that, so a fast loss may only thin the layer."]}}, "loss_by_H₂": {"equation": "C₂H₃O₂* + H₂ → AcOH + H*", "doubts": ["Some of these results are doubtful; see the notes after them."], "vibrations": "calculated", "notes_on_the_results": {"doubts": ["The layer is crowded, in that its weakest molecule gains 0.3 eV less than a lone one in r²SCAN+rVV10. Any one molecule's loss can relieve that, so a fast loss may only thin the layer."]}}}}, "precursor_on_a_full_layer": {"Mo(110)": {"note": "These take the layer as given, though r²SCAN+rVV10 doesn't show it to stay at 250 or 350 °C.", "not_searched": ["The clean face's reaction Mo(NtBu)₂(NMe₂)₂ → C₁₂H₂₉MoN₄* + H*, by C–H scission wasn't searched here."], "whole_molecule": {"held_by": "no bond or hydrogen bond, going by distances", "shortest_distances_Å": {"its N to an inhibitor's H": 2.47}, "height_of_its_Mo_above_the_undisturbed_layer's_highest_heavy_atom_Å": 3.0, "bader_charge_of_the_bound_molecule_e": 0.03, "binding_energy_eV": {"r²SCAN+rVV10": -1.02, "rev-vdW-DF2": -0.83, "optB88-vdW": -1.21, "spread": "0.38 eV (37%)"}, "vibrations": "estimated", "desorption": {"log10_prefactor_per_second_at_250_C": 19.7, "log10_rate_constant_per_second": {"r²SCAN+rVV10": [8.9, 11.0, 12.4], "rev-vdW-DF2": [11.2, 12.8, "at once"], "optB88-vdW": [6.6, 9.1, 10.8], "spread": [4.6, 3.7, null]}}}, "fastest_reaction_by_r²SCAN+rVV10_at_250_C": {"equation": "Mo(NtBu)₂(NMe₂)₂ → Mo(NtBu)(NMe₂)₂* + NtBu*", "doubts": ["Some of these results are doubtful; see the notes after them."], "sort": "scission of its Mo–NtBu bond", "lengths_at_its_top_Å": {"Mo–N, parting": 2.73}, "reaction_energy_eV": {"r²SCAN+rVV10": -0.96, "rev-vdW-DF2": -0.45, "optB88-vdW": -0.95, "spread": "0.51 eV (53%)"}, "vibrations": "estimated", "log10_prefactor_per_second_at_250_C": 7.5, "notes_on_the_results": {"doubts": ["Its saddle wasn't followed down to the reactants and the products.", "The search moved inhibitors by up to 3.2 Å across the face, and the energies include that. No barrier to those moves was calculated, so the layer may block more than this shows."]}}, "other_reactions": [{"equation": "[O]* + Mo(NtBu)₂(NMe₂)₂ → NMe₂* + [O]Mo(NtBu)₂(NMe₂), where the inhibitor's group is in square brackets", "doubts": ["What leaves is a radical, with one unpaired electron.", "Some of these results are doubtful; see the notes after them."], "r²SCAN+rVV10": {"reaction_energy_with_the_by_product_in_the_gas_eV": 2.41}, "notes_on_the_results": {"doubts": ["It rises to its products, with no saddle.", "The surface without what leaves was built afresh from the undisturbed layer, which gave a lower form than the search's own. No path to that form was searched.", "In the learned potential its products didn't keep the equation's bonds while they lay together on the surface, so only their energy apart is given."]}}]}, "Si₃N₄": {"cell": "1.16 nm², with 125 atoms in the slab and its layer, 1×1 k-points and a cutoff of 540 eV", "doubts": ["Some of these results are doubtful; see the notes after them."], "not_searched": ["The clean face's reaction N–H* + Mo(NtBu)₂(NMe₂)₂ → N–Mo(NtBu)(NHtBu)(NMe₂)₂* wasn't searched here.", "The clean face's reaction Mo(NtBu)₂(NMe₂)₂ → MoC₁₂H₃₀N₄*, with new covalent bonds, with further changes of bonds wasn't searched here."], "whole_molecule": {"held_by": "no bond or hydrogen bond, going by distances", "shortest_distances_Å": {"its N to an inhibitor's C": 2.94}, "height_of_its_Mo_above_the_undisturbed_layer's_highest_heavy_atom_Å": 1.8, "bader_charge_of_the_bound_molecule_e": 0.05, "binding_energy_eV": {"r²SCAN+rVV10": -0.95, "rev-vdW-DF2": -0.81, "optB88-vdW": -1.27, "HSE06-D3(BJ)": -0.98, "ωB97M-V": -1.07, "spread": "0.46 eV (48%)"}, "vibrations": "estimated", "desorption": {"log10_prefactor_per_second_at_250_C": 19.7, "log10_rate_constant_per_second": {"r²SCAN+rVV10": [9.7, 11.7, 12.9], "rev-vdW-DF2": [11.4, 13.0, "at once"], "optB88-vdW": [5.9, 8.5, 10.3], "HSE06-D3(BJ)": [9.4, 11.4, 12.7], "ωB97M-V": [8.3, 10.5, 11.9], "spread": [5.5, 4.5, null]}}}, "fastest_reaction_by_r²SCAN+rVV10_at_250_C": {"equation": "N–H* + Mo(NtBu)₂(NMe₂)₂ → N–Mo(NtBu)₂(NMe₂)* + HNMe₂", "doubts": ["Some of these results are doubtful; see the notes after them."], "sort": "exchange of its NMe₂ with the face's N–H", "lengths_at_its_top_Å": {"N–H, parting": 1.86, "H–N, forming": 1.04, "Mo–N, forming": 2.93}, "reaction_energy_with_the_by_product_in_the_gas_eV": {"r²SCAN+rVV10": 0.27, "rev-vdW-DF2": 0.56, "optB88-vdW": 0.1, "HSE06-D3(BJ)": 0.28, "ωB97M-V": 0.03, "spread": "0.53 eV (196%)"}, "desorption_barrier_of_the_by_product_eV": "The products lie under 0.1 eV higher apart than where the path ended, which may be a strained state.", "vibrations": "estimated", "log10_prefactor_per_second_at_250_C": 8.5, "notes_on_the_results": {"doubts": ["Its saddle wasn't followed down to the reactants and the products."]}}, "other_reactions": [{"equation": "[C₂H₃O₂]* + Mo(NtBu)₂(NMe₂)₂ → NMe₂* + [C₂H₃O₂]Mo(NtBu)₂(NMe₂), where the inhibitor's group is in square brackets", "doubts": ["Some of these results are doubtful; see the notes after them."], "r²SCAN+rVV10": {"reaction_energy_with_the_by_product_in_the_gas_eV": -0.02}, "notes_on_the_results": {"doubts": ["Its saddle wasn't followed down to the reactants and the products.", "Its product is a lower form that another search met, perhaps at another place, and no path to that form was searched.", "Other bonds changed too, or an inhibitor was pushed up, and the energies include that."]}}], "notes_on_the_results": {"doubts": ["The bound precursor comes within 2.7 Å of its periodic image, so its energy includes that contact."]}}}, "precursor_on_a_layer_with_one_molecule_missing": {"Si₃N₄": {"cell": "1.16 nm², with 121 atoms in the slab and its layer, 1×1 k-points and a cutoff of 540 eV", "not_searched": ["The clean face's reaction N–H* + Mo(NtBu)₂(NMe₂)₂ → N–Mo(NtBu)(NHtBu)(NMe₂)₂* wasn't searched here.", "The clean face's reaction Mo(NtBu)₂(NMe₂)₂ → MoC₁₂H₃₀N₄*, with new covalent bonds, with further changes of bonds wasn't searched here."], "whole_molecule": {"held_by": "no bond or hydrogen bond, going by distances", "shortest_distances_Å": {"its N to an inhibitor's H": 2.45}, "height_of_its_Mo_above_the_undisturbed_layer's_highest_heavy_atom_Å": 2.1, "bader_charge_of_the_bound_molecule_e": 0.04, "binding_energy_eV": {"r²SCAN+rVV10": -0.99, "rev-vdW-DF2": -0.84, "optB88-vdW": -1.27, "HSE06-D3(BJ)": -1.03, "ωB97M-V": -1.11, "spread": "0.43 eV (43%)"}, "vibrations": "estimated", "desorption": {"log10_prefactor_per_second_at_250_C": 19.7, "log10_rate_constant_per_second": {"r²SCAN+rVV10": [9.3, 11.3, 12.6], "rev-vdW-DF2": [11.1, 12.7, "at once"], "optB88-vdW": [5.9, 8.6, 10.3], "HSE06-D3(BJ)": [8.8, 10.9, 12.3], "ωB97M-V": [7.8, 10.1, 11.6], "spread": [5.2, 4.1, null]}}}, "other_reactions": [{"equation": "[C₂H₃O₂]* + Mo(NtBu)₂(NMe₂)₂ → NMe₂* + [C₂H₃O₂]Mo(NtBu)₂(NMe₂), where the inhibitor's group is in square brackets", "doubts": ["Some of these results are doubtful; see the notes after them."], "r²SCAN+rVV10": {"reaction_energy_with_the_by_product_in_the_gas_eV": -0.32}, "notes_on_the_results": {"doubts": ["Its saddle wasn't followed down to the reactants and the products."]}}]}}}